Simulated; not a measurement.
{"formula": "KPtPaS3", "space_group": "Cmcm", "property": "effective masses", "method": {"name": "r²SCAN without spin–orbit coupling or phonons, as the bare bands' conductivity masses, averaged over each edge's carriers at 300 K", "program": "The DFT code and BoltzTraP2 26.3.1"}, "notes": ["A carrier's mass is the harmonic mean over directions.", "The distance to the next band is the least at one k-point, among the states within 0.1 eV of the edge.", "Values are capped at 50 mₑ. A heavier mass is only rough, and the interpolation's noise can make it far too light.", "In reality an actinide's 5f bands are much changed by spin–orbit coupling and by correlation, which are left out, so the figures for any edge that is made of them are only a rough guide.", "Coordinates of k are in the reciprocal axes of the conventional cell.", "The remaining notes are on the crystal's structure and ground state.", "Few compounds of Pa have been made, so a missing competing phase is likelier than usual.", "The ground state's two gaps alone don't show whether spin–orbit coupling has inverted the bands.", "With spin–orbit coupling a gap in r²SCAN is usually too narrow, unless the bands are inverted, so it needn't be nearer the real one than the gap without."], "caution": "Some of these results are doubtful; see the notes after them.", "values": {"electron_mass_mₑ": 10, "electron_masses_by_direction_mₑ": {"along a": 3.8, "along c": "over 50", "along b": "over 50"}, "electron_density_of_states_mass_mₑ": 16, "effective_density_of_conduction_states_at_300_K_per_cm3": 1.6e+21, "conduction_bottom_at": "zone-boundary point k = (0.5, 0.5, 0)", "distance_to_the_next_conduction_band_eV": 0.0, "hole_mass_mₑ": 1.5, "hole_masses_by_direction_mₑ": {"along a": 0.59, "along c": 4.0, "along b": 47}, "hole_density_of_states_mass_mₑ": 3.2, "effective_density_of_valence_states_at_300_K_per_cm3": 1.4e+20, "valence_top_at": "zone-boundary point k = (0, 1, 0)", "distance_to_the_next_valence_band_eV": 0.0}, "structure": {"cell": {"a": 3.979, "b": 14.085, "c": 10.113}, "sites": [["K", "4c", 0, 0.2529, 0.25], ["Pt", "4c", 0, 0.5319, 0.25], ["Pa", "4a", 0, 0, 0], ["S", "4c", 0, 0.9322, 0.25], ["S", "8f", 0, 0.3734, 0.5519]], "relaxed_in": "r²SCAN", "starting_structure": "a calculated one from the Alexandria database"}, "ground_state": {"method": "r²SCAN", "program": "dft", "energy_above_hull_meV_per_atom": 23, "magnetic_order": "none"}, "notes_on_the_results": {"notes": ["Electrons, whose edge lies at the zone-boundary point k = (0.5, 0.5, 0): 3.76 mₑ along a, 75 along c and 100 along b, with a harmonic mean of 10.4. Their density-of-states mass, with all bands and valleys, is 15.7 mₑ. At the edge's own wavevector, the next band lies 0.03 eV higher. Among the states within 0.1 eV of the edge, that vertical distance falls to zero.", "HSE06 puts the conduction bottom at zone-boundary point k = (0, 1, 0), so the electrons' masses may differ from these.", "The gap of these bands, 0.62 eV, is well under HSE06's with spin–orbit coupling, 1.27, so their edges may be other states than the real ones, or have other shapes.", "The remaining notes are on the crystal's structure and ground state.", "At its size, the gap in r²SCAN is typically 20 to 40% too narrow, by our tests, and can be under half the real one."], "on_the_method": {"known_error": "We have no test on bands as narrow as its electrons', whose masses depend strongly on the functional, and whose real carriers often hop as small polarons."}}, "run_times": {"this_property": ["r²SCAN single point with band energies (12 atoms, 96 k-points, bands at 48 k-points): 39 s on 4 vCPUs (AMD EPYC).", "r²SCAN single point with band energies, 4 runs (12 atoms, 96 k-points): from 9 s (bands at 247 k-points) to 23 s (bands at 320 k-points) on 16 vCPUs (AMD EPYC), summing to 63 s.", "BoltzTraP2, band interpolation and Boltzmann transport (12 atoms, 10 bands, 519 irreducible k-points): 5 s on 4 vCPUs (Intel Xeon).", "Together these used 20 vCPU-minutes."]}}